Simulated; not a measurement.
{"formula": "Cu2InAlSe4", "space_group": "I-42m", "property": "point defect", "of": {"defect": "Al on In's site"}, "method": {"name": "HSE06 supercell at one k-point, with the atoms held where r²SCAN left them after a search in PBEsol, and corrected for its size", "program": "VASP 6.6.1, with our DFT code for the band gap and the permittivities, and pydefect 0.10.1 for the correction"}, "notes": ["Charges from +2 to −2 were calculated, in a supercell of 48 atoms whose images lie 10.6 Å apart. There, at one mean-value k-point, away from Γ, VASP relaxed 15 defect structures with PBEsol, and then, with r²SCAN, the best at each charge that the defect held. A relaxation stops, often at its first step in the second functional, once it is predicted to gain under 4 meV more in the first or 8 meV in the second, and that gain is counted. One that runs out of steps may have up to 50 meV left. The size correction (after Kumagai and Oba) uses a static permittivity of 9.9 to 10.8 by axis, from our DFT code's perturbation theory with r²SCAN. That functional gives this crystal a direct gap of only 0.43 eV, so the permittivity is a rough one, from a coarse k-mesh that avoids the points of high symmetry.", "VASP then ran HSE06 on one of the defect's structures and on the perfect cell, with the atoms held. Those are the states that were stable in r²SCAN or might become so, and the hybrid hasn't tested any other charge. The valence-band top is the perfect cell's highest level, moved by r²SCAN's step from its k-point to the true top, and the gap of 1.2 eV is HSE06's by our DFT code.", "An electron that might trap itself beside it wasn't sought. Only the nearest neighbours are listed, so longer bonds may be left out.", "The remaining notes are on the crystal's structure and ground state.", "r²SCAN puts Cu's and Ag's filled d levels too high, so such a compound's gap is typically 0.6 to 1.1 eV too narrow, and can close."], "caution": "Some of these results are doubtful; see the notes after them.", "values": {"host_band_gap_eV": 1.18, "stable_charges": [0], "transition_levels": []}, "structure": {"cell": {"a": 5.694, "c": 11.354}, "sites": [["Cu", "4d", 0, 0.5, 0.25], ["In", "2a", 0, 0, 0], ["Al", "2b", 0, 0, 0.5], ["Se", "8i", 0.2341, 0.2341, 0.3673]], "relaxed_in": "r²SCAN", "starting_structure": "a calculated one from the Alexandria database"}, "ground_state": {"method": "r²SCAN", "program": "our DFT code", "energy_above_hull_meV_per_atom": 5, "magnetic_order": "none"}, "notes_on_the_results": {"notes": ["The defect is neutral at every Fermi level, with no level found in the gap. No positive state was found to be stable in the gap. No negative state was found to be stable in the gap.", "Counting from the valence-band top, the study from r²SCAN's energies, in the same gap, has no level in the gap.", "At a charge of 0, it has 4 Se at 2.43 Å, where In had 4 Se at 2.62 Å.", "Another form of this crystal is 1 meV per atom lower, so this one may be unstable to a distortion that this supercell can't hold."], "on_the_method": {"known_error": "This sort of defect wasn't checked systematically, but donors' levels deeper than 0.1 eV were 0.3 eV from measured ones on average, and anion vacancies' 0.5 eV."}}, "run_times": {"this_property": ["Our DFT code, r²SCAN single point (8 atoms, 75 k-points): 9 s on 4 vCPUs (Intel Xeon).", "Our DFT code, HSE06 single point with band energies (8 atoms, 75 k-points, bands at 1 k-point): 45 s on 16 vCPUs (Intel Xeon).", "Our DFT code, r²SCAN single point with band energies (8 atoms, 5×5×5 k-mesh, bands at 4 k-points): 9 s on 4 vCPUs (Intel Xeon).", "Our DFT code, r²SCAN DFPT permittivity and Born charges with their ground state (8 atoms, 75 k-points): 17 min on 4 vCPUs (Intel Xeon).", "Our DFT code, r²SCAN DFPT Γ-point phonons with their ground state (8 atoms, 75 k-points): 16 min on 16 vCPUs (Intel Xeon).", "pydefect, finite-size charge corrections, 12 runs: 2 to 3 s each on 4 vCPUs (Intel Xeon), summing to 28 s.", "Its runs, timed or not, include those on the perfect crystal, and the semilocal search for the defect's structures."]}}